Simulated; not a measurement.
{"formula": "Tl3DyAc2Te6", "space_group": "C2/m", "property": "effective masses", "method": {"name": "r²SCAN+rVV10 without spin–orbit coupling or phonons, as the bare bands' conductivity masses, averaged over each edge's carriers at 300 K", "program": "Our DFT code and BoltzTraP2 26.3.1", "known_error": "We have no test with 4f electrons in the core, and in our tests against HSE06 with spin–orbit coupling, r²SCAN's mean masses were 8% off for the electrons of 12 semiconductors and 13% off for the holes of nine, which were mostly too light."}, "notes": ["A carrier's mass is the harmonic mean over directions.", "The distance to the next band is the least at one k-point, among the states within 0.1 eV of the edge.", "Spin–orbit coupling on its heavy atoms can change the masses markedly.", "Real 4f levels, which are left out, can lie within the gap, and then take the place of a band edge.", "Coordinates of k are in the reciprocal axes of the conventional cell.", "The remaining notes are on the crystal's structure and ground state.", "Dy is calculated as trivalent, with its 4f electrons held in the core, so their moment and levels are left out. Its PAW file is pslibrary's, regenerated with an added f projector that was set by agreement with VASP.", "The gap in r²SCAN+rVV10 is typically 20 to 30% too narrow, by our tests.", "With spin–orbit coupling a gap in r²SCAN+rVV10 is usually too narrow, so it needn't be nearer the real one than the gap without.", "The ground state's values with spin–orbit coupling are our DFT code's without it, plus the changes that VASP finds in r²SCAN, since our DFT code can't add it with our PAW files that hold 4f electrons in the core."], "caution": "The crystal's structure or ground state is in some doubt; see the notes after the results.", "values": {"electron_mass_mₑ": 0.67, "electron_masses_by_direction_mₑ": {"at 3° from a": 0.39, "along b": 0.89, "at 3° from the normal to the ab plane": 1.3}, "electron_density_of_states_mass_mₑ": 2.0, "effective_density_of_conduction_states_at_300_K_per_cm3": 7.4e+19, "conduction_bottom_at": "zone-boundary point k = (0.5, 0.5, −0.5)", "distance_to_the_next_conduction_band_eV": 0.17, "hole_mass_mₑ": 0.28, "hole_masses_by_direction_mₑ": {"at 8° from the normal to the ab plane": 0.24, "across that direction": 0.3}, "hole_density_of_states_mass_mₑ": 0.26, "effective_density_of_valence_states_at_300_K_per_cm3": 3.4e+18, "valence_top_at": "zone-boundary point k = (0, 0, 0.5)", "distance_to_the_next_valence_band_eV": 0.83}, "structure": {"cell": {"a": 8.078, "b": 13.965, "c": 8.471, "beta": 108.5}, "sites": [["Tl", "2a", 0, 0, 0], ["Tl", "4g", 0, 0.3288, 0], ["Dy", "2d", 0, 0.5, 0.5], ["Ac", "4h", 0, 0.1659, 0.5], ["Te", "4i", 0.2631, 0, 0.73], ["Te", "8j", 0.2316, 0.343, 0.7245]], "relaxed_in": "r²SCAN+rVV10", "starting_structure": "a calculated one from the Alexandria database"}, "ground_state": {"method": "r²SCAN+rVV10", "program": "our DFT code", "energy_above_hull_meV_per_atom": 26, "magnetic_order_without_4f_moments": "none"}, "notes_on_the_results": {"notes": ["The remaining notes are on the crystal's structure and ground state.", "The ground state's band edges weren't searched for again with spin–orbit coupling, so its gap with that may be too wide."]}, "run_times": {"this_property": ["Our DFT code, r²SCAN+rVV10 single point with band energies, 6 runs (12 atoms, 3×3×3 k-mesh): from 12 s (bands at 39 k-points) to 90 s (bands at 270 k-points) on 16 vCPUs, summing to 6.7 min.", "BoltzTraP2, band interpolation and Boltzmann transport (12 atoms, 4 bands, 793 irreducible k-points): 29 s on 4 vCPUs (AMD EPYC).", "Together these used 1.8 vCPU-hours."]}}